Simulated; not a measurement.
{"formula": "LaOS", "space_group": "Cmce", "property": "surface energy and band edges", "of": {"face": "(3 1 1)", "termination": "O2S, with La4S2 at 0.76 Å beneath it as cut"}, "method": {"name": "r²SCAN on a slab, with HSE06 for the band edges that are marked so", "program": "dft", "known_error": "In our tests on ten faces, ionisation energies were on average 0.4 eV off in HSE06 and 0.8 in r²SCAN, and up to 1.1 and 1.7 too low (MgO), and seven faces' affinities 0.3 and 0.4 eV off on average, and up to 0.9 and 1.2; the surface energy is untested."}, "notes": ["The slab is bare and stoichiometric. A learned potential (PET-OMat) chose its cut and starting positions, from which r²SCAN relaxed it, with its middle held. A reconstruction may have been missed.", "The remaining notes are on the crystal's structure and ground state.", "The gap in r²SCAN is typically 20 to 30% too narrow, by our tests."], "caution": "Some of these results are doubtful; see the notes after them.", "values": {"surface_energy_J_per_m2": 0.7, "ionisation_energy_eV": 4.41, "electron_affinity_eV": 2.58, "ionisation_energy_hse06_eV": 4.76, "electron_affinity_hse06_eV": 2.26, "gap_at_face_eV": 1.83, "tensile_surface_stress_averaged_over_directions_N_per_m": 1.0, "outer_atoms_move_out_from_slab_middle_A": {"O": -0.2, "S": 0.7}}, "structure": {"cell": {"a": 13.271, "b": 5.95, "c": 5.945}, "sites": [["La", "8d", 0.1612, 0, 0], ["O", "8e", 0.25, 0.2442, 0.25], ["S", "8f", 0, 0.1247, 0.625]], "relaxed_in": "r²SCAN", "starting_structure": "a measured one from the Crystallography Open Database", "slab": {"atoms": 72, "thickness_A": 18.3, "surface_cell": {"a": 8.41, "b": 9.39, "gamma": 77.1}}}, "ground_state": {"method": "r²SCAN", "program": "dft", "energy_above_hull_meV_per_atom": 0, "magnetic_order": "none"}, "notes_on_the_results": {"notes": ["Relaxing moves S atoms by up to 1.2 Å, so the values are of a face that has rearranged, and may no longer end as it was cut.", "The cut breaks 10.4 La–S (3.18 Å) and 5.2 La–O (2.39 to 2.43 Å) bonds per nm², for the two new faces together."]}, "run_times": {"this_property": ["The learned potential PET-OMat, first guess at the structure, which DFT may not use (12 atoms): 12 s on 4 vCPUs (AMD EPYC).", "The learned potential PET-OMat, screening and relaxations of candidate slabs, 3 runs (at most 128 atoms): from 39 s (1 face) to 6.6 min (14 faces) on 16 vCPUs, summing to 8.8 min.", "r²SCAN relaxation in a fixed cell, 2 runs (cell with vacuum): 33 s (24 atoms, 9 k-points, 6 steps) and 2.1 min (48 atoms, 4 k-points, 10 steps) on 4 vCPUs.", "r²SCAN single point, 4 runs: from 6 s (12 atoms, 72 k-points) to 47 s (48 atoms, 9 k-points, cell with vacuum) on 4 vCPUs, summing to 87 s.", "r²SCAN relaxation in a fixed cell, 4 runs (cell with vacuum): from 15 s (36 atoms, 9 k-points, 4 steps) to 39 s (72 atoms, 4 k-points, 6 steps) on 16 vCPUs (AMD EPYC), summing to 92 s.", "r²SCAN single point, 4 runs (cell with vacuum): from 12 s (48 atoms, 4 k-points) to 27 s (72 atoms, 9 k-points) on 16 vCPUs (AMD EPYC), summing to 73 s.", "r²SCAN single point, 4 runs: from 10 s (12 atoms, 60 k-points) to 36 s (24 atoms, 12 k-points, cell with vacuum) on 4 vCPUs (AMD EPYC), summing to 89 s.", "r²SCAN single point with band energies, 3 runs (cell with vacuum): from 38 s (36 atoms, 12 k-points, bands at 22 k-points) to 67 s (72 atoms, 9 k-points, bands at 17 k-points) on 16 vCPUs (AMD EPYC), summing to 2.8 min.", "r²SCAN single point with band energies (12 atoms, 36 k-points, bands at 1 k-point): 7 s on 4 vCPUs (AMD EPYC).", "HSE06 single point with band energies (12 atoms, 36 k-points, bands at 2 k-points): 14 s on 16 vCPUs (AMD EPYC).", "HSE06 single point, 3 runs (cell with vacuum): from 33 s (24 atoms, 9 k-points) to 55 s (48 atoms, 4 k-points) on 16 vCPUs (AMD EPYC), summing to 2.1 min.", "Together these used 4.8 vCPU-hours.", "These runs were for 3 cuts of its faces together."]}}